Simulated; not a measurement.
{"defect": "Si in place of N", "passivant": "H", "place": "3.8 Å into the Al₀.₂₅Ga₀.₇₅N from interface 1, the metal face, (0001), of Al₀.₂₅Ga₀.₇₅N under Si₃N₄", "stack": "Si₃N₄ on the polar faces of Al₀.₂₅Ga₀.₇₅N", "series": ["H beside an impurity on one N site of Al₀.₂₅Ga₀.₇₅N (at N104) in a stack of Si₃N₄ on the polar faces of Al₀.₂₅Ga₀.₇₅N, by the impurity"], "model": "The clean cell has 292 atoms and is 11.5 × 11.5 Å in the plane. It repeats 12 Å of Al₀.₂₅Ga₀.₇₅N and 11 Å of amorphous Si₃N₄, with no vacuum. In the plane the Al₀.₂₅Ga₀.₇₅N has r²SCAN's lattice constant of GaN (a = 3.184 Å). About a quarter of each plane's cations are Al, at random, but its band edges are an ordered alloy's. The film is one small network of about 3.0 g/cm³, which stands in for the glass. 10% of its atoms are H, which its band edges and permittivity leave out. Interface 1 has ten Ga–N and three Al–N bonds to the film. Interface 2 has seven N–Si bonds to the film, with three threefold N atoms left unbonded to it. Both faces' bonding was chosen by counting electrons, to fill every bond and to offset the crystal's polarisation. In r²SCAN the highest filled level, which lies mostly on N in the film, is 0.5 eV over the channel's valence edge. The cell has one twofold N atom, five fourfold N atoms and one fivefold Si atom. The cell has the bonds of a model of Si₃N₄ on the polar faces of GaN. That is one of 48 networks that were annealed by switching bonds under a model of springs, with 21 H atoms on chosen sorts of site. The learned potential PET-MAD relaxed the lowest, and r²SCAN chose among eight for a low energy, a clean gap, a small field in the channel and a usual density. The cell was aged until 47 anneals and pushes with PET-MAD proposed nothing that r²SCAN put 0.01 eV lower. r²SCAN then relaxed its atoms and its period. A real interface has many local structures, and this is only one.", "method": "Plane-wave PAW DFT in our DFT code, with waves that fade out about a cutoff of 510 eV and end at 561, the one k-point (¼, ¼, ¼) and 0.01 eV of Gaussian smearing. The meta-GGA r²SCAN and the screened hybrid HSE06 each relaxed all the atoms, at a fixed lattice. The learned potential PET-MAD, which knows no charge, relaxed 52 starts of the bare defect and 88 with the passivant, and proposed their forms. Rough neutral single points, and then the relaxed states' orbitals, suggested which charges could be stable with the Fermi level between about 0.0 and 4.0 eV on HSE06's scale below. No charge past ±4 was tried, nor past ±2 in a cell that differs from the clean one only by an O atom or an added H. This case is an exception, as its search went on to +6. r²SCAN relaxed the likeliest forms, and any that were built by rule, with the charge +4, +3, +2, +1, 0, −1 or −3 when bare and +5, +4, +3, +2, +1, 0, −1 or −2 with the passivant. In each charge that the bare defect or the passivated one held, it also relaxed any new form among the lowest two that another learned potential found from those forms and 32 or more distortions. For the bare and the passivated defect that search had two rounds, whose starts and forms are counted together, repeats included. The second had more and other distortions, and handed up to twice as many forms to r²SCAN. Since the first binding energies suggested that the two cells had settled differently, each was then also started from the other's stable states, with the passivant taken out or put in as ions. In the end, in the model of the images, one Gaussian and its dipole were replaced, unless that gave a lower energy, by three Gaussian charges of either sign, at the defect's centre and 4 Å above and below it, which add up to its own and are fitted to the far atoms' potential. The forms were then ranked again. HSE06 relaxed the lowest of them, and further starts. Each charge's lowest state was then solved again with a free spin and a search for lower electronic states. A charge counts only if it stays at the defect, and its periodic images are removed by this study's own solution of Komsa and Pasquarello's model for layered dielectrics. The single points are only of the charges that HSE06 holds. So small a cell can't show a shallow level. A layer's band edges are calculated apart, in the same functional on a k-mesh, and lined up by the potential at its inner atoms. They are the bulk material's, and lack a thin layer's confinement, though a monolayer's are those of the lone sheet. A crystal's have r²SCAN's shift from spin–orbit coupling, which nothing else has, and a glass's lie in the tails of its bands. No energy has vibrations or temperature.", "known_errors": "Against 10 measured activation energies of H₂'s reaction with dangling bonds and of the H's loss, with zero-point terms, HSE06 was 0.35 eV off on average (16% of their size). That missed our marks, but beat predicting no change between like cases. The others' mean misses were: HISS 0.36 eV (17%), r²SCAN 0.39 eV (18%). At the Si and Ge of a channel, its barriers counted from H₂ in the gas were on average 0.33 eV too low (21%), and its energies to free an H atom 0.48 eV too high (18%). Some of the measured barriers count from H₂ dissolved in the oxide, which could move that first error by 0.1 eV (6%) either way. Those are all in Si, SiGe, SiC or SiO₂, and no other material's, passivant's or step's energy was checked. r²SCAN's anharmonic X–H stretches were on average 2.6% from 12 measured ones, some of them on free surfaces. That failed our check, as it did no better between like cases than predicting no change. Against 10 measured levels of dangling bonds at Si and SiC under SiO₂, HSE06 was 0.58 eV off on average (28% of the gap). That failed our check, as it did no better between like cases than predicting no change. On Si its +1/0 levels were on average 0.31 eV too low (28%), and its 0/−1 levels 0.13 eV too high (12%). On SiC those of a C adatom over a second-layer C, which may not be the measured centre, were 2.01 eV too high (62%). On the hollow site, which was tried afterwards, its +1/0 level was 0.43 eV too low (13%), and its 0/−1 level 0.92 eV too high (28%). Against 46 measured levels of main-group defects in bulk crystals, placed in the middle of such stacks' channels, HSE06 gave a value for 43, and was 0.13 eV off on average (7% of the gap). That missed our marks, but beat predicting no change between like cases. Against 24 measured levels of transition metals placed likewise, HSE06 was 0.18 eV off on average (13% of the gap). That passed our check. Against 9 measured levels in insulators, which are less surely assigned, HSE06 gave a value for 7, and was 0.54 eV off on average (8% of the insulator's calculated gap), mostly too low. That missed our marks, but beat predicting no change between like cases. Against 36 measured valence offsets at insulators, HSE06 was 0.73 eV off on average (36% of their size), mostly too low. That missed our marks, but beat predicting no change between like cases. HSE06's isotropic hyperfine couplings were a median of 22% from 9 measured ones. That missed our marks, but beat predicting no change between like cases. This stack's HSE06 barrier for holes from Al₀.₂₅Ga₀.₇₅N into amorphous Si₃N₄, at its (0001) face, is 0.83 eV (19% of the latter layer's calculated gap) under one laboratory's measurement. This stack's HSE06 barrier for electrons from Al₀.₂₅Ga₀.₇₅N into amorphous Si₃N₄, at its (0001) face, is 0.70 eV (94%) over one laboratory's measurement. At the nitride's K centre (a dangling bond on Si with three N behind it), HSE06 had the neutral's spin on that Si, as measured, at 6 of 6 sites, and the measured negative U at 2 of 6 sites (with no value at 1). The mean of its two levels was 1.22 eV too low (27% of the gap). This is no independent check. A 4×4 k-mesh moved r²SCAN's formation energies of seven defects by up to 0.03 eV (about 1%) in a stack on Si that is 12 Å wide, and a Si vacancy's by 0.18 eV (about 5%) in one of 11 Å. The search for forms had one round unless the method says two, and it can miss a lower one, above all in a glass. After one round, a harder search put some charge over 0.1 eV lower in r²SCAN in 18 of 70 random defects, by 0.55 eV on average (19% of those formation energies) and up to 1.3. After two, a third round did so in 8 of 50 others, by 0.47 eV on average (23% of those formation energies) and up to 1.0. A state with fewer than two unpaired electrons had our DFT code's light search for lower electronic states, and its standard one lowered none of 180 such states. In 139 defects, VASP's r²SCAN levels on the same structures differed by 0.02 eV on average (0.8% of the first layer's HSE06 gap). In 73 cases drawn at random, a wider search from another seed found a passivated form over 0.1 eV lower in r²SCAN for 21, by up to 3.44 eV (74% of its binding energy). In 69 cases, VASP's r²SCAN binding energy on the same structures differed by 0.03 eV on average (0.5%).", "notes": ["In HSE06's charge +6, +4, +3, +2, +1 and −2 the passivant isn't bonded to Si293, as it is in the rest. A level between the two sorts moves the passivant, which may have a barrier.", "The lone interstitial: In HSE06's charge +1 it brings the new bonds N5–Al50 and N65–H293. In HSE06's charge −1 it brings the new bonds Al50–H293, Al51–H293 and Al56–H293.", "In HSE06 the valence band of amorphous Si₃N₄ reaches into the gap of Al₀.₂₅Ga₀.₇₅N, to 0.79 eV, so a level or a Fermi level under that lies in that band.", "Bare: In HSE06 these atoms have left their sites in the clean stack, by up to 3.2 Å: in charge +5, +4, +3 and +2, Si293 and Ga149; in charge +1, Si293 and Ga120. The energies and levels of such a charge include that rearrangement.", "Bare: In charge +5 it lies 0.7 Å into the Al₀.₂₅Ga₀.₇₅N from interface 1, the metal face, (0001), of Al₀.₂₅Ga₀.₇₅N under Si₃N₄.", "Bare: In charge +4 it lies 0.8 Å into the Al₀.₂₅Ga₀.₇₅N from interface 1, the metal face, (0001), of Al₀.₂₅Ga₀.₇₅N under Si₃N₄.", "Bare: In charge +3 it lies 1.1 Å into the Al₀.₂₅Ga₀.₇₅N from interface 1, the metal face, (0001), of Al₀.₂₅Ga₀.₇₅N under Si₃N₄.", "Bare: In charge +2 it lies 1.3 Å into the Al₀.₂₅Ga₀.₇₅N from interface 1, the metal face, (0001), of Al₀.₂₅Ga₀.₇₅N under Si₃N₄.", "With the passivant: In HSE06 these atoms have left their sites in the clean stack, by up to 3.2 Å: in charge +6, +4, +3 and +2, Si293 and Ga149. The energies and levels of such a charge include that rearrangement.", "With the passivant: In charge +6 it lies 0.3 Å into the amorphous Si₃N₄ from interface 1, the metal face, (0001), of Al₀.₂₅Ga₀.₇₅N under Si₃N₄.", "With the passivant: In charge +4 it lies 0.0 Å into the amorphous Si₃N₄ from interface 1, the metal face, (0001), of Al₀.₂₅Ga₀.₇₅N under Si₃N₄.", "With the passivant: In charge +3 it lies 0.0 Å into the Al₀.₂₅Ga₀.₇₅N from interface 1, the metal face, (0001), of Al₀.₂₅Ga₀.₇₅N under Si₃N₄.", "With the passivant: In charge +2 it lies 0.0 Å into the Al₀.₂₅Ga₀.₇₅N from interface 1, the metal face, (0001), of Al₀.₂₅Ga₀.₇₅N under Si₃N₄.", "With the passivant: At a level outside the gap of Al₀.₂₅Ga₀.₇₅N, one of the two charges would in time give its carrier to those bands. It stays at the defect here, since this thin cell's gap is wider or its own atoms hold it."], "conventions": "Edges, levels and orbitals count from each functional's own valence edge of Al₀.₂₅Ga₀.₇₅N, where that layer comes nearest to the bare defect, though a lone interstitial inside that layer counts from the edge at its own place. A built-in field makes that edge vary with depth, which moves any energy that changes the charge. A binding energy is what it takes to remove the passivant, and a reaction energy is negative where passivation gives energy off. An energy at an edge or at mid-gap has the Fermi level there in Al₀.₂₅Ga₀.₇₅N, and each defect in its lowest held charge. Atoms keep their numbers in the clean stack, added ones follow those, and z runs across the layers. Each near atom is at its periodic image nearest the defect, so a bond may cross the cell's edge. An IAO charge is an atom's charge in our DFT code's intrinsic atomic orbitals.", "band_edges_eV": {"HSE06": {"Al₀.₂₅Ga₀.₇₅N": {"valence": 0.0, "conduction": 3.72}, "amorphous Si₃N₄": {"valence": 0.79, "conduction": 5.24}}, "HISS": {"Al₀.₂₅Ga₀.₇₅N": {"valence": 0.0, "conduction": 4.6}, "amorphous Si₃N₄": {"valence": 0.72, "conduction": 5.99}}, "TASK": {"Al₀.₂₅Ga₀.₇₅N": {"valence": 0.0, "conduction": 3.68}, "amorphous Si₃N₄": {"valence": 0.89, "conduction": 5.4}}, "r²SCAN": {"Al₀.₂₅Ga₀.₇₅N": {"valence": 0.0, "conduction": 2.9}, "amorphous Si₃N₄": {"valence": 0.85, "conduction": 4.4}}, "G₀W₀ from HSE06, in the bulk crystal, on HSE06's scale, with no like correction to the defect's levels": {"known_error": "G₀W₀'s edges aren't shown to be better than the hybrids'. It has no vertex terms or vibrations, its gap of Si is 1.41 eV, or 26% over the 1.12 measured at room temperature, and a start from r²SCAN made seven crystals' gaps 6 to 15% narrower.", "Al₀.₂₅Ga₀.₇₅N": {"valence": -0.83, "conduction": 3.66}}}, "binding_energy_eV": {"against a free H atom": {"with both in charge +4": {"HSE06": 3.53, "HISS": 3.56}, "with both in charge +3": {"HSE06": 1.95, "HISS": 1.97, "r²SCAN": 2.02}, "with both in charge +2": {"HSE06": 1.87, "HISS": 1.85, "r²SCAN": 1.85}, "with both in charge +1": {"HSE06": 1.44, "HISS": 1.55, "r²SCAN": 1.43}, "with both in charge 0": {"HSE06": 2.17, "HISS": 2.19, "r²SCAN": 2.15}, "with both in charge −1": {"HSE06": 0.35, "HISS": 0.22, "r²SCAN": 0.48}, "at the valence edge": {"HSE06": 3.43, "HISS": 3.89}, "at mid-gap": {"HSE06": 2.71, "HISS": 2.76, "r²SCAN": 2.55}, "at the conduction edge": {"HSE06": 0.6, "HISS": 0.92, "r²SCAN": 0.9}}, "against interstitial H, as found at one place 5.8 Å into the Al₀.₂₅Ga₀.₇₅N": {"at the conduction edge, where HSE06 gives that the charge −1": {"HSE06": -0.63, "r²SCAN": -0.15}}}, "reaction_energy_at_mid-gap_eV": {"exchanging atoms with H₂ molecules": {"HSE06": -0.44, "HISS": -0.49, "r²SCAN": -0.21}}, "effect on the gap of Al₀.₂₅Ga₀.₇₅N": {"bare, it has a deep level in the gap; with the passivant, it has a deep level in the gap": ["HSE06", "HISS", "TASK", "r²SCAN"]}, "lowest_held_charges_as_the_Fermi_level_rises_through_that_gap": {"bare": {"HSE06": ["+5", "+3", "−1"], "HISS": ["+5", "+3", "−1"], "TASK": ["+5", "+3", "−1"]}, "passivated": {"HSE06": ["+6", "+4", "0", "−2"], "HISS": ["+6", "+4", "0", "−2"], "TASK": ["+6", "+4", "0", "−2"], "r²SCAN": ["+4", "0"]}}, "charge_transition_levels_eV": {"bare": {"+5/+4, which are never the lowest together in HSE06": {"HSE06": 1.12, "HISS": 1.6, "TASK": 0.72}, "+5/+3": {"HSE06": 1.08, "HISS": 1.55, "TASK": 0.66}, "+4/+3, which are never the lowest together in HSE06": {"HSE06": 1.04, "HISS": 1.5, "TASK": 0.61}, "+3/+2, which are never the lowest together in HSE06": {"HSE06": 2.79, "HISS": 3.25, "TASK": 2.41, "r²SCAN": 2.16}, "+3/−1": {"HSE06": 2.32, "HISS": 2.68, "TASK": 1.89, "r²SCAN": 1.73}, "+2/+1, which are never the lowest together in HSE06": {"HSE06": 2.19, "HISS": 2.4, "TASK": 1.5, "r²SCAN": 1.43}, "+1/0, which are never the lowest together in HSE06": {"HSE06": 2.18, "HISS": 2.53, "TASK": 1.96, "r²SCAN": 1.66}, "0/−1, which are never the lowest together in HSE06": {"HSE06": 2.14, "HISS": 2.53, "TASK": 1.71, "r²SCAN": 1.66}}, "passivated": {"+6/+4": {"HSE06": 0.51, "HISS": 0.97, "TASK": 0.09}, "+4/+3, which are never the lowest together in HSE06": {"HSE06": 2.61, "HISS": 3.09, "TASK": 2.24, "r²SCAN": 1.98}, "+4/0": {"HSE06": 2.39, "HISS": 2.76, "TASK": 1.93, "r²SCAN": 1.78}, "+3/+2, which are never the lowest together in HSE06": {"HSE06": 2.88, "HISS": 3.37, "TASK": 2.5, "r²SCAN": 2.33}, "+2/+1, which are never the lowest together in HSE06": {"HSE06": 2.61, "HISS": 2.7, "TASK": 2.03, "r²SCAN": 1.86}, "+1/0, which are never the lowest together in HSE06": {"HSE06": 1.46, "HISS": 1.9, "TASK": 0.95, "r²SCAN": 0.94}, "0/−1, which are never the lowest together in HSE06": {"HSE06": 3.96, "HISS": 4.5, "TASK": 3.63, "r²SCAN": 3.32}, "0/−2": {"HSE06": 3.71, "HISS": 4.2, "TASK": 3.34, "r²SCAN": 3.12}, "−1/−2, which are never the lowest together in HSE06": {"HSE06": 3.47, "HISS": 3.9, "TASK": 3.05, "r²SCAN": 2.93}}}, "agreement_of_the_functionals": {"spread_of_the_binding_energy_at_mid-gap": "0.21 eV, or 8% of HSE06's binding energy", "all_give_the_reaction_with_the_elements_one_sign": true}, "bare_at_mid-gap_in_HSE06": [{"charge": "+3", "net_spin_moment_mu_B": 0, "atoms": [{"atom": "Si293", "bonds_angstrom": {"N133": 1.792, "N123": 1.806, "N135": 1.896, "Ga120": 2.531}, "bond_angles_degrees": [79.7, 100.5, 101.0, 107.6, 125.7, 125.9], "iao_charge": 1.19}, {"atom": "Ga120", "bonds_angstrom": {"N105": 1.954, "N97": 1.969, "Si293": 2.531}, "bond_angles_degrees": [106.0, 123.3, 124.4], "iao_charge": 0.38, "iao_charge_in_the_clean_stack": 0.85}, {"atom": "N135", "bonds_angstrom": {"Si293": 1.896, "Ga149": 1.913, "Ga150": 2.0, "Ga142": 2.004}, "bond_angles_degrees": [92.5, 104.3, 108.7, 108.7, 113.6, 125.1], "iao_charge": -0.89, "iao_charge_in_the_clean_stack": -0.83}, {"atom": "N123", "bonds_angstrom": {"Si293": 1.806, "Al141": 1.945, "Ga148": 2.011, "Ga108": 2.017}, "bond_angles_degrees": [100.5, 103.4, 103.8, 111.8, 115.2, 121.1], "iao_charge": -0.93, "iao_charge_in_the_clean_stack": -0.92}, {"atom": "Ga149", "bonds_angstrom": {"N253": 1.892, "N135": 1.913, "N242": 1.971, "N240": 2.113}, "bond_angles_degrees": [85.1, 86.1, 97.6, 121.0, 132.0, 133.0], "iao_charge": 0.87, "iao_charge_in_the_clean_stack": 0.84}, {"atom": "N133", "bonds_angstrom": {"Si293": 1.792, "Ga118": 1.989, "Ga147": 2.001, "Ga146": 2.037}, "bond_angles_degrees": [100.5, 102.5, 106.5, 107.3, 115.1, 123.5], "iao_charge": -0.89, "iao_charge_in_the_clean_stack": -0.88}], "new_bonds_angstrom": {"Ga120–Si293": 2.53, "N123–Si293": 1.81, "N133–Si293": 1.79, "N135–Si293": 1.9, "Ga149–N240": 2.11, "Ga149–N242": 1.97}, "broken_bonds_angstrom": {"Ga120–N135": 2.88, "N123–Ga149": 3.97, "N133–Ga149": 4.21}, "largest_move_of_a_host_atom_angstrom": {"within 5 Å": 2.83, "beyond": 0.27}, "localised_orbitals": [{"eV": 0.19, "spin": "both", "filling": 1.0, "share_on_the_near_atoms": 0.57, "largest_shares": {"Ga120": 0.16, "Si293": 0.12, "Ga89": 0.08, "N135": 0.07}}, {"eV": 3.26, "spin": "both", "filling": 0.0, "share_on_the_near_atoms": 0.53, "largest_shares": {"Ga118": 0.21, "Ga108": 0.15, "Ga120": 0.07, "N102": 0.05}}], "included_correction_for_periodic_images_eV": 1.15}], "passivated_in_HSE06": [{"charge": "+6", "net_spin_moment_mu_B": 0, "atoms": [{"atom": "Si293", "bonds_angstrom": {"N133": 1.743, "N123": 1.759, "N135": 1.83, "N253": 1.83}, "bond_angles_degrees": [90.0, 107.8, 110.4, 110.6, 117.5, 118.1], "iao_charge": 1.44}, {"atom": "H294", "bonds_angstrom": {"N276": 1.068}, "iao_charge": 0.31}, {"atom": "Ga120", "bonds_angstrom": {"N105": 1.905, "N97": 1.923}, "bond_angles_degrees": [112.5], "iao_charge": 0.58, "iao_charge_in_the_clean_stack": 0.85}, {"atom": "N135", "bonds_angstrom": {"Si293": 1.83, "Ga142": 1.975, "Ga149": 2.022, "Ga150": 2.078}, "bond_angles_degrees": [92.2, 95.2, 102.3, 116.9, 118.6, 120.5], "iao_charge": -0.88, "iao_charge_in_the_clean_stack": -0.83}, {"atom": "N123", "bonds_angstrom": {"Si293": 1.759, "Al141": 1.932, "Ga108": 2.029, "Ga148": 2.066}, "bond_angles_degrees": [99.8, 104.9, 105.7, 110.9, 116.1, 117.5], "iao_charge": -0.94, "iao_charge_in_the_clean_stack": -0.92}, {"atom": "Ga149", "bonds_angstrom": {"N253": 1.948, "N242": 1.962, "N240": 1.983, "N135": 2.022}, "bond_angles_degrees": [81.3, 86.6, 105.9, 117.3, 127.7, 139.3], "iao_charge": 0.91, "iao_charge_in_the_clean_stack": 0.84}, {"atom": "N133", "bonds_angstrom": {"Si293": 1.743, "Ga118": 1.973, "Ga147": 2.035, "Ga146": 2.082}, "bond_angles_degrees": [100.8, 101.0, 102.6, 112.9, 116.2, 120.6], "iao_charge": -0.9, "iao_charge_in_the_clean_stack": -0.88}, {"atom": "Ga142", "bonds_angstrom": {"N121": 1.862, "N126": 1.891, "N135": 1.975}, "bond_angles_degrees": [117.9, 118.6, 122.7], "iao_charge": 0.93, "iao_charge_in_the_clean_stack": 0.89}], "new_bonds_angstrom": {"N123–Si293": 1.76, "N133–Si293": 1.74, "N135–Si293": 1.83, "Ga149–N240": 1.98, "Ga149–N242": 1.96, "N253–Si293": 1.83, "N276–H294": 1.07}, "broken_bonds_angstrom": {"Ga120–N135": 3.33, "N123–Ga149": 3.87, "N133–Ga149": 4.16, "Ga142–N240": 2.77}, "largest_move_of_a_host_atom_angstrom": {"within 5 Å": 2.81, "beyond": 0.34}, "included_correction_for_periodic_images_eV": 4.4}, {"charge": "+4", "net_spin_moment_mu_B": 0, "atoms": [{"atom": "Si293", "bonds_angstrom": {"N133": 1.789, "N123": 1.806, "N135": 1.893, "Ga120": 2.504}, "bond_angles_degrees": [81.3, 101.7, 102.5, 107.5, 125.2, 125.5], "iao_charge": 1.18}, {"atom": "H294", "bonds_angstrom": {"N261": 1.036}, "iao_charge": 0.31}, {"atom": "Ga120", "bonds_angstrom": {"N105": 1.945, "N97": 1.961, "Si293": 2.504}, "bond_angles_degrees": [106.8, 122.7, 123.9], "iao_charge": 0.4, "iao_charge_in_the_clean_stack": 0.85}, {"atom": "N135", "bonds_angstrom": {"Si293": 1.893, "Ga149": 1.914, "Ga142": 1.998, "Ga150": 2.001}, "bond_angles_degrees": [93.3, 106.1, 107.8, 108.6, 113.3, 124.7], "iao_charge": -0.88, "iao_charge_in_the_clean_stack": -0.83}, {"atom": "N123", "bonds_angstrom": {"Si293": 1.806, "Al141": 1.932, "Ga148": 2.008, "Ga108": 2.032}, "bond_angles_degrees": [100.4, 102.4, 103.8, 111.8, 115.6, 121.8], "iao_charge": -0.93, "iao_charge_in_the_clean_stack": -0.92}, {"atom": "Ga149", "bonds_angstrom": {"N253": 1.882, "N135": 1.914, "N242": 1.971, "N240": 2.107}, "bond_angles_degrees": [85.1, 86.8, 97.8, 119.6, 132.2, 132.8], "iao_charge": 0.87, "iao_charge_in_the_clean_stack": 0.84}, {"atom": "N133", "bonds_angstrom": {"Si293": 1.789, "Ga118": 1.996, "Ga147": 1.998, "Ga146": 2.032}, "bond_angles_degrees": [100.6, 102.4, 105.4, 107.3, 115.3, 124.3], "iao_charge": -0.89, "iao_charge_in_the_clean_stack": -0.88}], "new_bonds_angstrom": {"Ga120–Si293": 2.5, "N123–Si293": 1.81, "N133–Si293": 1.79, "N135–Si293": 1.89, "Ga149–N240": 2.11, "Ga149–N242": 1.97, "N261–H294": 1.04}, "broken_bonds_angstrom": {"Ga120–N135": 2.9, "N123–Ga149": 3.97, "N133–Ga149": 4.2}, "largest_move_of_a_host_atom_angstrom": {"within 5 Å": 2.82, "beyond": 0.27}, "included_correction_for_periodic_images_eV": 1.8, "near_atoms_angstrom": {"Ga89": [-0.51, -0.37, -1.58], "Ga120": [-0.07, 1.39, 1.01], "Ga108": [0.76, -1.54, 0.79], "Ga118": [-2.26, -0.83, 0.81], "N75": [-0.08, 1.42, -2.18], "N97": [1.69, 2.01, 0.41], "N96": [2.55, -1.06, 0.28], "N63": [0.84, -1.64, -2.16], "Ga82": [1.7, 1.96, -1.59], "N105": [-1.37, 2.7, 0.39], "Si293": [-0.44, 0.0, 3.06], "N123": [0.74, -1.35, 2.81], "Ga111": [3.03, 0.7, 0.95], "Al81": [2.59, -1.08, -1.65], "Ga90": [-1.4, 2.73, -1.59], "N133": [-2.08, -0.67, 2.79], "N66": [3.04, 0.67, -2.2], "N135": [-0.06, 1.65, 3.9], "Al141": [2.52, -1.04, 3.51], "Ga142": [1.87, 2.06, 3.61], "Ga148": [0.33, -3.23, 3.35], "Ga147": [-3.58, 0.47, 3.43], "Ga150": [-1.54, 2.98, 3.73], "Ga146": [-2.69, -2.5, 3.43], "N253": [-0.54, -0.44, 5.39], "Ga149": [0.19, 1.25, 5.76], "N240": [2.28, 1.49, 5.82], "H294": [3.43, -2.75, 5.51], "N261": [3.79, -3.71, 5.6], "N242": [0.18, 2.39, 7.37]}}, {"charge": "+3", "net_spin_moment_mu_B": 1, "atoms": [{"atom": "Si293", "bonds_angstrom": {"N133": 1.785, "N123": 1.806, "N135": 1.911, "Ga120": 2.445}, "bond_angles_degrees": [86.6, 102.5, 104.7, 109.2, 122.4, 123.3], "iao_charge": 1.15}, {"atom": "H294", "bonds_angstrom": {"N261": 1.037}, "iao_charge": 0.31}, {"atom": "Ga120", "bonds_angstrom": {"N105": 1.988, "N97": 2.016, "Si293": 2.445, "Ga108": 2.859}, "bond_angles_degrees": [67.0, 93.0, 102.9, 120.0, 121.3, 152.6], "iao_charge": 0.32, "iao_charge_in_the_clean_stack": 0.85}, {"atom": "N135", "bonds_angstrom": {"Si293": 1.911, "Ga149": 1.92, "Ga142": 1.97, "Ga150": 2.0}, "bond_angles_degrees": [95.7, 106.1, 108.8, 109.4, 112.6, 122.5], "iao_charge": -0.88, "iao_charge_in_the_clean_stack": -0.83}, {"atom": "N123", "bonds_angstrom": {"Si293": 1.806, "Al141": 1.922, "Ga148": 1.985, "Ga108": 2.077}, "bond_angles_degrees": [98.5, 103.2, 104.0, 109.5, 117.6, 122.5], "iao_charge": -0.93, "iao_charge_in_the_clean_stack": -0.92}, {"atom": "Ga149", "bonds_angstrom": {"N253": 1.87, "N135": 1.92, "N242": 2.014, "N240": 2.055}, "bond_angles_degrees": [84.8, 88.6, 102.1, 121.4, 128.1, 132.2], "iao_charge": 0.87, "iao_charge_in_the_clean_stack": 0.84}, {"atom": "N133", "bonds_angstrom": {"Si293": 1.785, "Ga147": 1.981, "Ga146": 1.998, "Ga118": 2.047}, "bond_angles_degrees": [99.9, 102.0, 105.2, 105.3, 116.5, 125.8], "iao_charge": -0.89, "iao_charge_in_the_clean_stack": -0.88}, {"atom": "Ga142", "bonds_angstrom": {"N121": 1.883, "N126": 1.903, "N135": 1.97}, "bond_angles_degrees": [114.8, 120.4, 120.8], "iao_charge": 0.92, "iao_charge_in_the_clean_stack": 0.89}], "new_bonds_angstrom": {"Ga108–Ga120": 2.86, "Ga120–Si293": 2.45, "N123–Si293": 1.81, "N133–Si293": 1.79, "N135–Si293": 1.91, "Ga149–N240": 2.05, "Ga149–N242": 2.01, "N261–H294": 1.04}, "broken_bonds_angstrom": {"Ga120–N135": 3.01, "N123–Ga149": 3.92, "N133–Ga149": 4.2, "Ga142–N240": 2.55}, "largest_move_of_a_host_atom_angstrom": {"within 5 Å": 2.79, "beyond": 0.27}, "hirshfeld_spins": {"Ga118": 0.23, "Ga108": 0.17, "Ga120": 0.09, "N102": 0.06}, "hyperfine_couplings_MHz": [{"atom": "Ga118", "isotope": "Ga-69", "isotropic": 1857.0, "principal_values": [1796.7, 1800.4, 1974.0]}, {"atom": "Ga108", "isotope": "Ga-69", "isotropic": 1329.1, "principal_values": [1286.3, 1289.5, 1411.4]}, {"atom": "Ga89", "isotope": "Ga-69", "isotropic": -142.0, "principal_values": [-153.5, -145.1, -127.5]}, {"atom": "Ga120", "isotope": "Ga-69", "isotropic": -42.5, "principal_values": [-69.9, -47.4, -10.3]}], "localised_orbitals": [{"eV": 0.2, "spin": "up", "filling": 1.0, "share_on_the_near_atoms": 0.4, "largest_shares": {"Ga120": 0.13, "Si293": 0.12, "N5": 0.1, "Ga89": 0.07}}, {"eV": 0.33, "spin": "down", "filling": 1.0, "share_on_the_near_atoms": 0.45, "largest_shares": {"Ga120": 0.15, "Si293": 0.14, "Ga89": 0.11, "N135": 0.07}}, {"eV": 2.18, "spin": "up", "filling": 1.0, "share_on_the_near_atoms": 0.39, "largest_shares": {"Ga118": 0.22, "Ga108": 0.16, "Ga120": 0.09, "N102": 0.06}}, {"eV": 3.39, "spin": "down", "filling": 0.0, "share_on_the_near_atoms": 0.37, "largest_shares": {"Ga118": 0.18, "Ga108": 0.14, "Ga120": 0.09, "Ga89": 0.05}}], "included_correction_for_periodic_images_eV": 0.99}, {"charge": "+2", "net_spin_moment_mu_B": 0, "atoms": [{"atom": "Si293", "bonds_angstrom": {"N133": 1.783, "N123": 1.809, "N135": 1.903, "Ga120": 2.394}, "bond_angles_degrees": [90.7, 101.3, 102.0, 112.0, 119.8, 122.8], "iao_charge": 1.18}, {"atom": "H294", "bonds_angstrom": {"N261": 1.038}, "iao_charge": 0.31}, {"atom": "N97", "bonds_angstrom": {"Al106": 1.885, "Ga111": 1.943, "Ga82": 2.036, "Ga142": 2.309}, "bond_angles_degrees": [80.2, 80.6, 100.3, 104.9, 120.1, 173.1], "iao_charge": -0.92, "iao_charge_in_the_clean_stack": -0.9}, {"atom": "Ga120", "bonds_angstrom": {"N105": 2.07, "Si293": 2.394, "Ga118": 2.531, "Ga89": 2.579, "Ga108": 2.611}, "iao_charge": 0.02, "iao_charge_in_the_clean_stack": 0.85}, {"atom": "N135", "bonds_angstrom": {"Si293": 1.903, "Ga149": 1.923, "Ga142": 1.984, "Ga150": 1.995}, "bond_angles_degrees": [100.8, 105.9, 107.7, 109.4, 114.2, 118.0], "iao_charge": -0.87, "iao_charge_in_the_clean_stack": -0.83}, {"atom": "N123", "bonds_angstrom": {"Si293": 1.809, "Al141": 1.918, "Ga148": 1.958, "Ga108": 2.096}, "bond_angles_degrees": [95.9, 105.5, 106.1, 106.6, 118.9, 121.6], "iao_charge": -0.94, "iao_charge_in_the_clean_stack": -0.92}, {"atom": "Ga149", "bonds_angstrom": {"N253": 1.887, "N135": 1.923, "N240": 1.969, "N242": 2.14}, "bond_angles_degrees": [83.0, 89.3, 113.8, 118.4, 123.5, 133.2], "iao_charge": 0.87, "iao_charge_in_the_clean_stack": 0.84}, {"atom": "N133", "bonds_angstrom": {"Si293": 1.783, "Ga146": 1.95, "Ga147": 1.962, "Ga118": 2.086}, "bond_angles_degrees": [94.6, 102.5, 105.4, 107.9, 117.1, 125.8], "iao_charge": -0.91, "iao_charge_in_the_clean_stack": -0.88}], "new_bonds_angstrom": {"Ga89–Ga120": 2.58, "N97–Ga142": 2.31, "Ga108–Ga120": 2.61, "Ga118–Ga120": 2.53, "Ga120–Si293": 2.39, "N123–Si293": 1.81, "N133–Si293": 1.78, "N135–Si293": 1.9, "Ga149–N240": 1.97, "Ga149–N242": 2.14, "N261–H294": 1.04}, "broken_bonds_angstrom": {"N97–Ga120": 2.43, "Ga120–N135": 3.08, "N123–Ga149": 3.81, "N133–Ga149": 4.2, "Ga142–N240": 3.26}, "largest_move_of_a_host_atom_angstrom": {"within 5 Å": 2.71, "beyond": 0.29}, "localised_orbitals": [{"eV": 0.66, "spin": "both", "filling": 1.0, "share_on_the_near_atoms": 0.55, "largest_shares": {"Ga120": 0.19, "Si293": 0.15, "Ga89": 0.1, "N135": 0.07}}, {"eV": 2.22, "spin": "both", "filling": 1.0, "share_on_the_near_atoms": 0.57, "largest_shares": {"Ga118": 0.18, "Ga120": 0.16, "Ga108": 0.13, "N97": 0.06}}], "included_correction_for_periodic_images_eV": 0.41}, {"charge": "+1", "net_spin_moment_mu_B": 1, "atoms": [{"atom": "Si293", "bonds_angstrom": {"Ga120": 2.242, "Ga118": 2.272, "Ga108": 2.273, "Ga89": 2.327}, "bond_angles_degrees": [97.2, 100.2, 100.5, 109.0, 121.6, 125.4], "iao_charge": -0.2}, {"atom": "H294", "bonds_angstrom": {"N105": 1.022}, "iao_charge": 0.25}, {"atom": "N105", "bonds_angstrom": {"H294": 1.022, "Ga114": 1.947, "Ga119": 1.952, "Ga90": 1.961}, "bond_angles_degrees": [94.2, 95.3, 114.3, 114.5, 115.5, 120.2], "iao_charge": -0.81, "iao_charge_in_the_clean_stack": -0.85}, {"atom": "Ga120", "bonds_angstrom": {"N135": 1.881, "N97": 1.881, "Si293": 2.242}, "bond_angles_degrees": [102.9, 115.4, 137.3], "iao_charge": 0.63, "iao_charge_in_the_clean_stack": 0.85}], "new_bonds_angstrom": {"Ga89–Si293": 2.33, "N105–H294": 1.02, "Ga108–Si293": 2.27, "Ga118–Si293": 2.27, "Ga120–Si293": 2.24}, "broken_bonds_angstrom": {"N105–Ga120": 2.77}, "largest_move_of_a_host_atom_angstrom": {"within 5 Å": 0.68, "beyond": 0.11}, "hirshfeld_spins": {"Si293": 0.35, "Ga89": 0.11, "N133": 0.1, "Ga118": 0.09}, "hyperfine_couplings_MHz": [{"atom": "Ga89", "isotope": "Ga-69", "isotropic": 117.0, "principal_values": [71.6, 72.1, 207.5]}, {"atom": "Ga118", "isotope": "Ga-69", "isotropic": 88.1, "principal_values": [52.2, 53.3, 158.8]}, {"atom": "Si293", "isotope": "Si-29", "isotropic": -15.7, "principal_values": [-149.9, 50.3, 52.6]}, {"atom": "N133", "isotope": "N-14", "isotropic": 20.4, "principal_values": [14.7, 14.8, 31.7]}], "localised_orbitals": [{"eV": -0.24, "spin": "up", "filling": 1.0, "share_on_the_near_atoms": 0.59, "largest_shares": {"Si293": 0.18, "Ga120": 0.09, "N97": 0.08, "N135": 0.07}}, {"eV": 0.41, "spin": "up", "filling": 1.0, "share_on_the_near_atoms": 0.68, "largest_shares": {"Si293": 0.27, "Ga108": 0.09, "N96": 0.07, "Ga118": 0.06}}, {"eV": 0.48, "spin": "up", "filling": 1.0, "share_on_the_near_atoms": 0.76, "largest_shares": {"Si293": 0.3, "N75": 0.09, "Ga89": 0.08, "N133": 0.07}}, {"eV": 0.57, "spin": "down", "filling": 1.0, "share_on_the_near_atoms": 0.74, "largest_shares": {"Si293": 0.29, "Ga108": 0.12, "N123": 0.07, "N96": 0.06}}, {"eV": 1.94, "spin": "down", "filling": 0.0, "share_on_the_near_atoms": 0.82, "largest_shares": {"Si293": 0.33, "Ga89": 0.11, "N133": 0.09, "Ga118": 0.08}}], "included_correction_for_periodic_images_eV": 0.12}, {"charge": "0", "net_spin_moment_mu_B": 0, "atoms": [{"atom": "Si293", "bonds_angstrom": {"H294": 1.488, "Ga108": 2.215, "Ga120": 2.248, "Ga118": 2.25}, "bond_angles_degrees": [80.7, 87.9, 113.3, 114.0, 114.7, 142.3], "iao_charge": -0.21}, {"atom": "H294", "bonds_angstrom": {"Si293": 1.488, "Ga89": 1.758}, "bond_angles_degrees": [96.5], "iao_charge": -0.01}], "new_bonds_angstrom": {"Ga89–H294": 1.76, "Ga108–Si293": 2.22, "Ga118–Si293": 2.25, "Ga120–Si293": 2.25, "Si293–H294": 1.49}, "largest_move_of_a_host_atom_angstrom": {"within 5 Å": 0.37, "beyond": 0.1}, "localised_orbitals": [{"eV": 0.76, "spin": "both", "filling": 1.0, "share_on_the_near_atoms": 0.69, "largest_shares": {"Si293": 0.27, "Ga120": 0.11, "N97": 0.07, "N135": 0.06}}, {"eV": 1.09, "spin": "both", "filling": 1.0, "share_on_the_near_atoms": 0.76, "largest_shares": {"Si293": 0.28, "Ga108": 0.14, "N123": 0.08, "N96": 0.06}}, {"eV": 4.84, "spin": "both", "filling": 0.0, "share_on_the_near_atoms": 0.64, "largest_shares": {"H294": 0.14, "Si293": 0.12, "Ga89": 0.1, "Ga118": 0.08}}], "included_correction_for_periodic_images_eV": 0.0}, {"charge": "−1", "net_spin_moment_mu_B": 1, "atoms": [{"atom": "Si293", "bonds_angstrom": {"H294": 1.733, "Ga108": 2.211, "Ga120": 2.234, "Ga89": 2.241, "Ga118": 2.269}, "iao_charge": -0.25}, {"atom": "H294", "bonds_angstrom": {"Si293": 1.733}, "iao_charge": -0.12}], "new_bonds_angstrom": {"Ga89–Si293": 2.24, "Ga108–Si293": 2.21, "Ga118–Si293": 2.27, "Ga120–Si293": 2.23, "Si293–H294": 1.73}, "largest_move_of_a_host_atom_angstrom": {"within 5 Å": 0.34, "beyond": 0.15}, "hirshfeld_spins": {"Si293": 0.18, "Ga118": 0.14, "H294": 0.13, "Ga89": 0.1}, "hyperfine_couplings_MHz": [{"atom": "Ga118", "isotope": "Ga-69", "isotropic": 974.8, "principal_values": [920.6, 922.7, 1081.2]}, {"atom": "Ga89", "isotope": "Ga-69", "isotropic": 585.6, "principal_values": [552.2, 553.2, 651.4]}, {"atom": "H294", "isotope": "H-1", "isotropic": 378.4, "principal_values": [372.5, 376.0, 386.5]}, {"atom": "Si293", "isotope": "Si-29", "isotropic": -64.5, "principal_values": [-105.3, -45.5, -42.5]}], "localised_orbitals": [{"eV": 1.37, "spin": "down", "filling": 1.0, "share_on_the_near_atoms": 0.77, "largest_shares": {"Si293": 0.29, "Ga120": 0.13, "N97": 0.07, "Ga89": 0.06}}, {"eV": 1.59, "spin": "up", "filling": 1.0, "share_on_the_near_atoms": 0.78, "largest_shares": {"Si293": 0.29, "Ga108": 0.15, "N123": 0.06, "N103": 0.06}}, {"eV": 1.69, "spin": "down", "filling": 1.0, "share_on_the_near_atoms": 0.79, "largest_shares": {"Si293": 0.3, "Ga108": 0.15, "N123": 0.07, "N103": 0.05}}, {"eV": 3.16, "spin": "up", "filling": 1.0, "share_on_the_near_atoms": 0.85, "largest_shares": {"H294": 0.19, "Si293": 0.18, "Ga118": 0.14, "Ga89": 0.08}}, {"eV": 4.5, "spin": "down", "filling": 0.0, "share_on_the_near_atoms": 0.81, "largest_shares": {"H294": 0.18, "Si293": 0.16, "Ga118": 0.13, "Ga89": 0.08}}], "included_correction_for_periodic_images_eV": 0.12}, {"charge": "−2", "net_spin_moment_mu_B": 0, "atoms": [{"atom": "Si293", "bonds_angstrom": {"Ga118": 2.188, "Ga108": 2.21, "Ga89": 2.211, "Ga120": 2.226}, "bond_angles_degrees": [103.0, 107.4, 108.8, 111.0, 112.4, 113.6], "iao_charge": -0.36}, {"atom": "H294", "bonds_angstrom": {"Ga82": 1.714, "Al81": 1.766}, "bond_angles_degrees": [111.1], "iao_charge": -0.25}], "new_bonds_angstrom": {"Al81–H294": 1.77, "Ga82–H294": 1.71, "Ga89–Si293": 2.21, "Ga108–Si293": 2.21, "Ga118–Si293": 2.19, "Ga120–Si293": 2.23}, "largest_move_of_a_host_atom_angstrom": {"within 5 Å": 0.29, "beyond": 0.2}, "localised_orbitals": [{"eV": 1.28, "spin": "both", "filling": 1.0, "share_on_the_near_atoms": 0.76, "largest_shares": {"H294": 0.21, "N63": 0.08, "N75": 0.08, "Si293": 0.08}}, {"eV": 1.81, "spin": "both", "filling": 1.0, "share_on_the_near_atoms": 0.76, "largest_shares": {"Si293": 0.29, "Ga120": 0.14, "N97": 0.06, "N135": 0.06}}, {"eV": 2.15, "spin": "both", "filling": 1.0, "share_on_the_near_atoms": 0.79, "largest_shares": {"Si293": 0.31, "Ga108": 0.17, "N123": 0.07, "N103": 0.06}}, {"eV": 2.74, "spin": "both", "filling": 1.0, "share_on_the_near_atoms": 0.85, "largest_shares": {"Si293": 0.23, "H294": 0.15, "Ga118": 0.11, "Ga89": 0.08}}], "included_correction_for_periodic_images_eV": 0.46}], "hydrogen's_vibrations_in_r²SCAN": {"charge": "+4", "stretches_with_only_that_bond's_atoms_moving_per_cm": [{"bond": "N261–H294", "length_angstrom": 1.038, "with_H": {"harmonic": 3107, "anharmonic_fundamental": 2857}, "with_D": {"harmonic": 2270, "anharmonic_fundamental": 2138}}], "harmonic_modes_of_its_H_with_all_other_atoms_held_per_cm": [1127, 1188, 3012], "their_zero_point_energy_eV": {"H": 0.33, "D": 0.234}}, "higher_forms_with_the_passivant": {"charge +6": {"HSE06": [{"eV_higher": 0.09, "net_spin_moment_mu_B": 0, "new_bonds_angstrom": {"N123–Si293": 1.76, "N133–Si293": 1.75, "N135–Si293": 1.82, "Ga149–N240": 1.99, "Ga149–N242": 1.97, "N243–H294": 1.04, "N253–Si293": 1.83}, "broken_bonds_angstrom": {"Ga120–N135": 3.32, "N123–Ga149": 3.87, "N133–Ga149": 4.18, "Ga142–N240": 2.56}}, {"eV_higher": 0.58, "net_spin_moment_mu_B": 0, "new_bonds_angstrom": {"N123–Si293": 1.76, "N133–Si293": 1.75, "N135–Si293": 1.83, "Ga149–N240": 2.0, "Ga149–N242": 1.97, "N238–H294": 1.02, "N253–Si293": 1.83}, "broken_bonds_angstrom": {"Ga120–N135": 3.32, "N123–Ga149": 3.87, "N133–Ga149": 4.18, "Ga142–N240": 2.55}}, {"eV_higher": 2.02, "net_spin_moment_mu_B": 0, "new_bonds_angstrom": {"N123–Si293": 1.75, "N133–Si293": 1.77, "N133–H294": 1.02, "N135–Si293": 1.78, "Ga149–N240": 2.03, "Ga149–N242": 1.94, "N253–Si293": 1.81}, "broken_bonds_angstrom": {"Ga120–N135": 3.43, "N123–Ga149": 3.9, "N133–Ga146": 2.85, "N133–Ga149": 4.13, "Ga142–N240": 2.39}}]}, "charge +4": {"r²SCAN": [{"eV_higher": 0.53, "net_spin_moment_mu_B": 0, "new_bonds_angstrom": {"Ga120–Si293": 2.48, "N123–Si293": 1.8, "N133–Si293": 1.78, "N135–Si293": 1.9, "Ga149–N240": 2.11, "Ga149–N242": 1.96, "N276–H294": 1.06}, "broken_bonds_angstrom": {"Ga120–N135": 2.91, "N123–Ga149": 3.97, "N133–Ga149": 4.19, "Ga142–N240": 2.4}}, {"eV_higher": 1.79, "net_spin_moment_mu_B": 0, "new_bonds_angstrom": {"Ga120–Si293": 2.35, "N123–Si293": 1.81, "N133–Si293": 1.79, "N135–Si293": 1.88, "Ga149–N240": 2.08, "Ga149–N242": 1.97, "N253–H294": 1.02}, "broken_bonds_angstrom": {"Ga120–N135": 3.02, "N123–Ga149": 3.91, "N133–Ga149": 4.2}}, {"eV_higher": 2.01, "net_spin_moment_mu_B": 0, "new_bonds_angstrom": {"N105–H294": 1.02, "Ga108–Ga120": 2.66, "Ga120–Si293": 2.66, "Ga120–H294": 1.86, "N123–Si293": 1.8, "N133–Si293": 1.77, "N135–Si293": 1.89, "Ga149–N240": 2.13, "Ga149–N242": 1.94, "N253–Si293": 1.94}, "broken_bonds_angstrom": {"N105–Ga120": 2.83, "Ga120–N135": 2.86, "N123–Ga149": 3.98, "N133–Ga149": 4.19}}, {"eV_higher": 2.12, "net_spin_moment_mu_B": 0, "new_bonds_angstrom": {"Ga120–Si293": 2.39, "N123–Si293": 1.8, "N133–Si293": 1.8, "N133–H294": 1.02, "N135–Si293": 1.82, "Ga149–N240": 2.15, "Ga149–N242": 1.97}, "broken_bonds_angstrom": {"Ga120–N135": 3.0, "N123–Ga149": 3.94, "N133–Ga146": 2.83, "N133–Ga149": 4.09}}, {"eV_higher": 2.18, "net_spin_moment_mu_B": 0, "new_bonds_angstrom": {"Ga90–H294": 1.94, "N105–H294": 1.02, "Ga120–Si293": 2.51, "N123–Si293": 1.81, "N133–Si293": 1.79, "N135–Si293": 1.92, "Ga149–N240": 2.14, "Ga149–N242": 1.95, "N253–Si293": 2.08}, "broken_bonds_angstrom": {"Ga90–N105": 2.83, "Ga120–N135": 2.72, "N123–Ga149": 4.0, "N133–Ga149": 4.21}}, {"eV_higher": 2.52, "net_spin_moment_mu_B": 0, "new_bonds_angstrom": {"Ga89–Ga108": 2.69, "Ga120–Si293": 2.37, "N123–Si293": 1.84, "N123–H294": 1.05, "N133–Si293": 1.78, "N135–Si293": 1.84, "Ga149–N240": 2.13, "Ga149–N242": 1.99}, "broken_bonds_angstrom": {"Ga108–N123": 2.59, "Ga120–N135": 2.97, "N123–Ga149": 3.7, "N133–Ga149": 4.18}}]}, "charge +3": {"r²SCAN": [{"eV_higher": 1.07, "net_spin_moment_mu_B": 1, "new_bonds_angstrom": {"Ga89–Ga120": 2.77, "N105–H294": 1.02, "Ga108–Ga120": 2.47, "Ga118–Ga120": 2.79, "Ga120–Si293": 2.5, "Ga120–H294": 1.95, "N123–Si293": 1.83, "N133–Si293": 1.8, "N135–Si293": 1.92, "Ga149–N240": 2.09, "Ga149–N242": 1.97, "N253–Si293": 2.11}, "broken_bonds_angstrom": {"N105–Ga120": 2.91, "Ga120–N135": 3.08, "N123–Ga149": 3.96, "N133–Ga149": 4.21, "Ga142–N240": 2.39}}, {"eV_higher": 2.04, "net_spin_moment_mu_B": 1, "new_bonds_angstrom": {"Ga90–H294": 1.91, "N105–H294": 1.02, "Ga108–Ga120": 2.73, "Ga120–Si293": 2.47, "N123–Si293": 1.81, "N133–Si293": 1.8, "N135–Si293": 1.94, "Ga149–N240": 2.12, "Ga149–N242": 1.97, "N253–Si293": 2.17}, "broken_bonds_angstrom": {"Ga90–N105": 2.75, "Ga120–N135": 2.88, "N123–Ga149": 3.97, "N133–Ga149": 4.21}}]}, "charge +2": {"HSE06": [{"eV_higher": 0.27, "net_spin_moment_mu_B": 0, "new_bonds_angstrom": {"Ga89–Ga120": 2.58, "N105–H294": 1.02, "Ga108–Ga120": 2.36, "Ga118–Ga120": 2.6, "Ga120–Si293": 2.43, "N123–Si293": 1.82, "N133–Si293": 1.79, "N135–Si293": 1.92, "Ga149–N240": 2.02, "Ga149–N242": 2.04}, "broken_bonds_angstrom": {"N105–Ga120": 2.96, "Ga120–N135": 3.18, "N123–Ga149": 3.88, "N133–Ga149": 4.21, "Ga142–N240": 2.75}}], "r²SCAN": [{"eV_higher": 0.21, "net_spin_moment_mu_B": 0, "new_bonds_angstrom": {"Ga89–Ga120": 2.56, "N105–H294": 1.02, "Ga108–Ga120": 2.35, "Ga118–Ga120": 2.58, "Ga120–Si293": 2.43, "N123–Si293": 1.82, "N133–Si293": 1.8, "N135–Si293": 1.93, "Ga149–N240": 2.04, "Ga149–N242": 2.03}, "broken_bonds_angstrom": {"N105–Ga120": 2.96, "Ga120–N135": 3.18, "N123–Ga149": 3.89, "N133–Ga149": 4.21, "Ga142–N240": 2.66}}, {"eV_higher": 1.28, "net_spin_moment_mu_B": 0, "new_bonds_angstrom": {"Ga108–Si293": 2.25, "Ga118–H294": 1.83, "Ga120–Si293": 2.28, "N133–Si293": 1.91, "Ga149–Si293": 2.56, "Si293–H294": 1.52}}, {"eV_higher": 1.53, "net_spin_moment_mu_B": 2, "new_bonds_angstrom": {"Ga89–Si293": 2.34, "N105–H294": 1.03, "Ga108–Si293": 2.36, "Ga118–Si293": 2.31, "Ga120–Si293": 2.27, "Ga120–H294": 1.94}, "broken_bonds_angstrom": {"N105–Ga120": 2.74}}, {"eV_higher": 1.57, "net_spin_moment_mu_B": 0, "new_bonds_angstrom": {"Ga89–H294": 1.88, "N105–Si293": 1.86, "Ga118–Si293": 2.31, "Ga120–Si293": 2.2, "Si293–H294": 1.53}, "broken_bonds_angstrom": {"N105–Ga120": 2.51}}, {"eV_higher": 1.78, "net_spin_moment_mu_B": 0, "new_bonds_angstrom": {"Ga108–H294": 1.83, "Ga118–Si293": 2.29, "Ga120–Si293": 2.24, "Si293–H294": 1.49}}, {"eV_higher": 1.88, "net_spin_moment_mu_B": 0, "new_bonds_angstrom": {"Ga89–Si293": 2.43, "Ga90–H294": 1.93, "N105–H294": 1.02, "Ga108–Si293": 2.25, "Ga118–Si293": 2.29, "Ga120–Si293": 2.25}, "broken_bonds_angstrom": {"Ga90–N105": 2.69}}, {"eV_higher": 1.93, "net_spin_moment_mu_B": 0, "new_bonds_angstrom": {"Ga89–Si293": 2.34, "Ga118–Si293": 2.3, "Ga120–H294": 1.87, "Si293–H294": 1.49}}, {"eV_higher": 2.1, "net_spin_moment_mu_B": 0, "new_bonds_angstrom": {"N75–H294": 1.03, "Ga89–Si293": 2.23, "Ga89–H294": 1.86, "Ga108–Si293": 2.38, "Ga118–Si293": 2.3, "Ga120–Si293": 2.26}, "broken_bonds_angstrom": {"N75–Ga89": 2.67}}]}, "charge +1": {"HSE06": [{"eV_higher": 0.1, "net_spin_moment_mu_B": 1, "new_bonds_angstrom": {"Ga89–H294": 1.81, "Ga108–Si293": 2.35, "Ga118–Si293": 2.29, "Ga120–Si293": 2.26, "Si293–H294": 1.49}}], "r²SCAN": [{"eV_higher": 0.06, "net_spin_moment_mu_B": 1, "new_bonds_angstrom": {"Ga89–H294": 1.81, "Ga108–Si293": 2.34, "Ga118–Si293": 2.28, "Ga120–Si293": 2.25, "Si293–H294": 1.49}}, {"eV_higher": 0.1, "net_spin_moment_mu_B": 1, "new_bonds_angstrom": {"Ga89–H294": 1.84, "Ga108–Si293": 2.28, "Ga118–Si293": 2.33, "Ga120–Si293": 2.25, "Si293–H294": 1.49}}, {"eV_higher": 0.18, "net_spin_moment_mu_B": 1, "new_bonds_angstrom": {"Ga89–Si293": 2.29, "Ga118–Si293": 2.26, "Ga120–H294": 1.86, "Si293–H294": 1.49}}, {"eV_higher": 0.34, "net_spin_moment_mu_B": 1, "new_bonds_angstrom": {"N75–H294": 1.03, "Ga89–Si293": 2.22, "Ga89–H294": 1.86, "Ga108–Si293": 2.32, "Ga118–Si293": 2.28, "Ga120–Si293": 2.25}, "broken_bonds_angstrom": {"N75–Ga89": 2.69}}, {"eV_higher": 0.74, "net_spin_moment_mu_B": 1, "new_bonds_angstrom": {"Ga89–Ga120": 2.37, "N97–Ga142": 2.23, "N105–H294": 1.03, "Ga108–Ga120": 2.31, "Ga118–Ga120": 2.39, "Ga120–Si293": 2.35, "N123–Si293": 1.82, "N133–Si293": 1.79, "N135–Si293": 1.92, "Ga149–N240": 1.97, "Ga149–N242": 2.21}, "broken_bonds_angstrom": {"N97–Ga120": 2.65, "N105–Ga120": 2.94, "Ga120–N135": 3.21, "N123–Ga149": 3.74, "N133–Ga149": 4.18, "Ga142–N240": 3.32}}]}, "charge 0": {"HSE06": [{"eV_higher": 0.12, "net_spin_moment_mu_B": 0, "new_bonds_angstrom": {"Ga89–Si293": 2.22, "Ga108–H294": 1.92, "Ga118–Si293": 2.23, "Ga120–H294": 1.89, "Si293–H294": 1.49}}], "r²SCAN": [{"eV_higher": 0.04, "net_spin_moment_mu_B": 0, "new_bonds_angstrom": {"Ga89–H294": 1.78, "Ga108–Si293": 2.25, "Ga118–Si293": 2.21, "Ga120–Si293": 2.24, "Si293–H294": 1.48}}, {"eV_higher": 0.11, "net_spin_moment_mu_B": 0, "new_bonds_angstrom": {"Ga89–Si293": 2.22, "Ga108–H294": 1.91, "Ga118–Si293": 2.22, "Ga120–H294": 1.89, "Si293–H294": 1.49}}, {"eV_higher": 0.15, "net_spin_moment_mu_B": 0, "new_bonds_angstrom": {"Ga89–Si293": 2.22, "N105–H294": 1.03, "Ga108–Si293": 2.25, "Ga118–Si293": 2.21, "Ga120–Si293": 2.21, "Ga120–H294": 1.94}, "broken_bonds_angstrom": {"N105–Ga120": 2.77}}, {"eV_higher": 0.23, "net_spin_moment_mu_B": 0, "new_bonds_angstrom": {"Ga89–Si293": 2.22, "N97–H294": 1.03, "Ga108–Si293": 2.21, "Ga118–Si293": 2.24, "Ga120–Si293": 2.21, "Ga120–H294": 1.93}, "broken_bonds_angstrom": {"N97–Ga120": 2.73}}, {"eV_higher": 0.27, "net_spin_moment_mu_B": 0, "new_bonds_angstrom": {"Ga89–Si293": 2.25, "Ga108–Si293": 2.21, "Ga118–Si293": 2.2, "Ga120–Si293": 2.22, "N123–H294": 1.01}, "broken_bonds_angstrom": {"N123–Ga149": 2.95}}, {"eV_higher": 0.38, "net_spin_moment_mu_B": 0, "new_bonds_angstrom": {"N75–H294": 1.04, "Ga89–Si293": 2.19, "Ga89–H294": 1.86, "Ga108–Si293": 2.23, "Ga118–Si293": 2.23, "Ga120–Si293": 2.23}, "broken_bonds_angstrom": {"N75–Ga89": 2.72}}, {"eV_higher": 0.55, "net_spin_moment_mu_B": 0, "new_bonds_angstrom": {"Ga89–Si293": 2.21, "N105–H294": 1.03, "Ga108–Si293": 2.25, "Ga118–Si293": 2.2, "Ga120–Si293": 2.19}, "broken_bonds_angstrom": {"N105–Ga120": 2.54}}, {"eV_higher": 0.82, "net_spin_moment_mu_B": 0, "new_bonds_angstrom": {"Ga89–Si293": 2.23, "Ga108–Si293": 2.2, "Ga118–Si293": 2.2, "Ga120–Si293": 2.21, "N133–H294": 1.03, "Ga146–H294": 1.9, "Ga147–H294": 1.88}}]}, "charge −2": {"r²SCAN": [{"eV_higher": 0.21, "net_spin_moment_mu_B": 0, "new_bonds_angstrom": {"Ga87–H294": 1.78, "Ga89–Si293": 2.21, "Ga90–H294": 1.72, "Ga108–Si293": 2.19, "Ga118–Si293": 2.2, "Ga120–Si293": 2.22}}, {"eV_higher": 0.86, "net_spin_moment_mu_B": 0, "new_bonds_angstrom": {"Ga89–Si293": 2.24, "N105–H294": 1.03, "Ga108–Si293": 2.24, "Ga114–Ga120": 2.54, "Ga118–Si293": 2.24, "Ga120–Si293": 2.32, "H160–Si201": 1.81}, "broken_bonds_angstrom": {"N105–Ga120": 2.73}}]}}, "charges_tried_and_not_held_with_the_passivant": {"HSE06": {"+5": "the charge or a change of bonds went elsewhere in the stack"}, "r²SCAN": {"+5": "the charge or a change of bonds went elsewhere in the stack"}}, "run_times": ["r²SCAN relaxation in our DFT code, 25 runs (292 to 293 atoms): 58 to 549 s each on 16 vCPUs (AMD EPYC, Intel Xeon).", "search of the defect's forms with the learned potential PET-MAD, 6 runs (292 to 293 atoms): 168 to 996 s each on 16 vCPUs (AMD EPYC, Intel Xeon).", "r²SCAN single point with a search for lower states in our DFT code, 4 runs (292 to 293 atoms): 136 to 545 s each on 16 vCPUs (AMD EPYC, Intel Xeon).", "r²SCAN rough single points on the proposed forms in our DFT code, 22 runs (292 to 293 atoms): 42 to 198 s each on 16 vCPUs (AMD EPYC, AMD EPYC 9755, Intel Xeon, Intel Xeon 6975P-C).", "r²SCAN relaxation in our DFT code, 116 runs (292 to 293 atoms): 11 to 70 s each on one H100.", "relaxations with a learned potential, and not DFT, 31 runs (292 to 293 atoms): 7 to 26 s each on one shared H100.", "r²SCAN single point with a search for lower states in our DFT code, 17 runs (292 to 293 atoms): 12 to 35 s each on one H100.", "HSE06 relaxation in our DFT code (292 atoms): 342 s on 16 vCPUs (AMD EPYC).", "HSE06 single point with a search for lower states in our DFT code, 4 runs (292 to 293 atoms): 33 to 58 s each on one H200.", "HSE06 relaxation in our DFT code, 24 runs (292 to 293 atoms): 17 to 37 s each on one H100.", "HSE06 single point with a search for lower states in our DFT code, 15 runs (292 to 293 atoms): 36 to 76 s each on one H100.", "HISS single point with a search for lower states in our DFT code, 15 runs (292 to 293 atoms): 52 to 109 s each on one H100.", "HISS single point with a search for lower states in our DFT code (292 atoms): 59 s on one H200.", "TASK single point with a search for lower states in our DFT code, 15 runs (292 to 293 atoms): 12 to 25 s each on one H100.", "TASK single point with a search for lower states in our DFT code (292 atoms): 134 s on 16 vCPUs (AMD EPYC).", "r²SCAN displacements of hydrogen in our DFT code (293 atoms): 705 s on 16 vCPUs (AMD EPYC 9755).", "HSE06 relaxation in our DFT code, 5 runs (293 atoms): 14 to 27 s each on one H200."]}